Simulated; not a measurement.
{"property": "hyperfine couplings of a paramagnetic defect, as ESR and ENDOR would see them", "host": "monoclinic ZrO₂", "formula": "ZrO2", "defect": "Ge on a site of Zr next to Nb on a site of Zr", "symbol": "Ge_Zr–Nb_Zr", "charge": 0, "spin_S": "1/2", "method": "Every coupling is calculated by DFT, and not measured, in the plane-wave PAW program VASP 6.6.1 (a patched build), with the tensors as in Szász, Hornos, Marsman and Gali (Phys. Rev. B 88, 075202). Each is under its method's name: the screened hybrid HSE06; DD-PBE0, an unscreened hybrid with a share of 1/ε∞ = 0.206 of exact exchange (with ε∞ from r²SCAN in our DFT code); the meta-GGA r²SCAN; or the GGA PBEsol. With less exact exchange a trapped carrier tends to spread further. The cell has 144 sites, on r²SCAN's lattice from our DFT code, with the Γ point alone, a cutoff of 400 eV and the PAW files Ge_d_GW, Nb_sv, O and Zr_sv_GW. The starting structure and the spin came from an earlier search over sites, shapes and spins, in r²SCAN and HSE06 in our DFT code. HSE06 relaxed it at that spin, aiming at forces under 0.05 eV/Å. Each method was then made self-consistent at that one structure and spin, from HSE06's orbitals. The contact term includes VASP's perturbative term for the core's polarisation at Nb and O, which VASP finds with a GGA's potential in every method. It leaves out the frozen core's polarisation at Ge and Zr. The calculation is scalar-relativistic, with no spin–orbit coupling, and so has no g shift and no orbital term. It has no vibrations either. Nuclear spins, moments and abundances are from EasySpin's table, after Stone (IAEA INDC(NDS)-0658 and 0650).", "lab_check": "For transition-metal guests' own nuclei, the method missed its check against 28 measured couplings: HSE06's median error in a coupling's size was 39%, with 8 within 30%. DD-PBE0's was 39%, r²SCAN's 51% and PBEsol's 48%. Even the 16 d³ and d⁵ ions of V to Fe, which have little orbital moment, were all too small in size in HSE06, by 30 to 57%. The 5 d⁷ and d⁸ ions of Co, Ni and Cu, whose orbital term is left out, were all too large, by 15 to 216%. For nuclei other than transition-metal guests' own, the method passed its check against 73 measured couplings of 45 centres: HSE06's median error in a coupling's size was 7%, with 65 within 30%. DD-PBE0's was 7%, r²SCAN's 10% and PBEsol's 19%. HSE06's median error in 16 measured quadrupole couplings' sizes was 8%, and 58 of 71 centres had the point group of their source's model. Signs weren't checked, and many of the measured values were read from abstracts or from others' tables. Another 8 measured centres have no finished calculation.", "known_error": "In tests in HSE06 on a few centres, the largest coupling of the atom with the most spin changed by up to 7% in a cell twice as large (5 centres, in SiC, AlN, Si₃N₄ and HfO₂), by up to 3% with a higher cutoff and finer grids (9 centres), and by under 1% when relaxed further (10). In the first two of those tests, weaker couplings changed by up to 11% and 6%. All of those were at the Γ point. For five more centres in smaller cells of InGaZnO₄, In₂O₃ and ZnO, three of them at a mean-value point, the higher cutoff and finer grids changed none by over 4%. In narrower gaps the spin reaches further, and the errors are larger: for Se⁺ in Si, in PBEsol, 512 sites on a mesh changed the nearest Si's coupling by about 20%, and a weaker one by over a factor of two. Each PAW file was tested on a few small radicals or free ions, against all-electron X2C in PySCF in the same functional, with the coupling's operator by our own code. Each isotope below has VASP's error in a for the worst test with s-like spin, and for the worst with pure p or d spin, whose a comes from polarisation alone, where there was such a test. Those errors are percentages of the all-electron HSE06 value, and a positive one lies on the side away from zero. With p or d spin, much of r²SCAN's and PBEsol's difference from HSE06 in a is this error in the core's treatment, so b and the atoms' spins compare the functionals more fairly. The field gradients weren't tested in that way. Quadrupole couplings of B, Zn, Ga, Ge and In may be somewhat off. Searching 61 defects again, with three times the random moves, found a lower state at 7 of their 183 stable charges (4%).", "definitions": "Couplings are for H = S·A·I, with the state's whole spin S, and include the sign of the isotope's magnetic moment. The isotropic part a is the contact term. The axial part b is half of the dipolar principal value of largest size, so an axial tensor has a + 2b along its axis and a − b across it. At g = 2, 28.0 MHz splits a line by 1 mT. Vzz is the electric field gradient's principal value of largest size, and η is |Vxx − Vyy|/|Vzz|. In the methods other than HSE06, b and Vzz are from the principal values whose axes lie nearest to HSE06's. An atom's spin is the net spin, in electrons, of all the space that is nearer to it than to any other atom, so a vacancy's is shared among its neighbours. The parts by angular momentum are those within its PAW sphere, which misses much of a diffuse orbital and can take in some of a neighbour's. Places are in Å from the defect's middle. They and the axes are in the Cartesian frame of the primitive cell below. A small v is a vacancy.", "notes": ["In the search this charge was never the lowest, at any Fermi level in the gap, so it would be seen only out of equilibrium, as after light or irradiation.", "A small a of Zr is rough, and wasn't used in finding the point group. The couplings were calculated with VASP's fine grid doubled. "], "structure_in_HSE06": {"in_words": "One Nb lies on a 7-fold site of Zr, with 7 O at 1.94 to 2.30 Å. One Ge lies 0.40 Å from a 7-fold site of Zr, with 3 O at 1.84 to 1.86 Å. Those two atoms are 3.88 Å apart.", "atoms_as_element_x_y_z_spin": ["Nb 1.07 0.27 1.59 0.01", "Ge -1.07 -0.27 -1.59 0.49", "O -2.51 0.87 -1.72 0.08", "O -1.87 -1.67 -0.69 0.08", "O -1.53 -0.88 -3.29 0.05", "O 2.31 1.62 0.92 0.01", "O 0.56 -1.23 0.45 0.02", "O 2.74 -0.82 1.92 0.00", "O 0.04 1.32 0.14 0.06", "O -0.44 1.31 2.60 0.00", "O 1.82 0.91 3.46 0.00", "O -0.02 -1.27 2.90 0.00", "O 0.89 -1.39 -2.47 0.07", "O 0.44 1.45 -2.69 0.05"]}, "spin_on_all_atoms_by_element": {"HSE06": {"Ge": 0.48, "Nb": 0.01, "O": 0.45, "Zr": 0.04}, "DD-PBE0": {"Ge": 0.47, "Nb": 0.01, "O": 0.46, "Zr": 0.05}, "r²SCAN": {"Ge": 0.47, "Nb": 0.02, "O": 0.46, "Zr": 0.05}, "PBEsol": {"Ge": 0.42, "Nb": 0.02, "O": 0.49, "Zr": 0.07}}, "isotopes": {"⁷³Ge": {"I": "9/2", "γ/2π_MHz/T": -1.49, "Q_barn": -0.19, "natural_abundance_percent": 7.73, "tests_on_radicals": {"with s-like spin": {"all_electron_a_in_HSE06_MHz": -209, "VASP's_error_percent": {"HSE06": -3, "r²SCAN": -4, "PBEsol": 0}}, "with pure p spin": {"all_electron_a_in_HSE06_MHz": -60.2, "VASP's_error_percent": {"HSE06": -12, "r²SCAN": -18, "PBEsol": 1}}, "VASP's_error_in_b_in_HSE06_percent": -1}}, "⁹³Nb": {"I": "9/2", "γ/2π_MHz/T": 10.452, "Q_barn": -0.32, "natural_abundance_percent": 100.0, "tests_on_radicals": {"with pure d spin": {"all_electron_a_in_HSE06_MHz": -672, "VASP's_error_percent": {"HSE06": -18, "r²SCAN": -32, "PBEsol": -20}}}}, "¹⁷O": {"I": "5/2", "γ/2π_MHz/T": -5.774, "Q_barn": -0.0256, "natural_abundance_percent": 0.038, "tests_on_radicals": {"with s-like spin": {"all_electron_a_in_HSE06_MHz": -275, "VASP's_error_percent": {"HSE06": 3, "r²SCAN": 15, "PBEsol": 6}}, "with pure p spin": {"all_electron_a_in_HSE06_MHz": -58.8, "VASP's_error_percent": {"HSE06": 5, "r²SCAN": 69, "PBEsol": 19}}, "VASP's_error_in_b_in_HSE06_percent": 2}}, "⁹¹Zr": {"I": "5/2", "γ/2π_MHz/T": -3.975, "Q_barn": -0.176, "natural_abundance_percent": 11.22, "tests_on_radicals": {"with pure d spin": {"all_electron_a_in_HSE06_MHz": 241, "VASP's_error_percent": {"HSE06": 16, "r²SCAN": 58}}, "with s-like spin": {"all_electron_a_in_HSE06_MHz": -255, "VASP's_error_percent": {"HSE06": -12, "r²SCAN": -9, "PBEsol": -10}}, "VASP's_error_in_b_in_HSE06_percent": 0}}}, "about_the_shells": "No symmetry was imposed on the runs. The approximate point group has those of the crystal's operations that keep the nearby atoms within 0.07 Å (0.2 Å in a flexible network, if its bonds match), and the main spins and their couplings within 15%, in HSE06 or on a mesh if one was run. Spins and tensors are averaged over it, since the supercell and its k-point often have less symmetry than the defect. Where they split like nuclei by more than that, the group found is too low. A shell is the nuclei of one element that lie about as far from the defect's middle and whose principal values match within about 5% of the largest, by symmetry or by chance. Its values are their mean, and its place, neighbours and axis are those of one of them. Only the defect's own atoms, those with the most spin and the most strongly coupled are given, and none that lies nearly as close to the defect's image in the next cell. The values are for one frozen structure, whose spin can be gathered on fewer atoms than ESR finds. A real centre that hops or tunnels between like distortions shows their average, and one on another of the host's sites may differ.", "approximate_point_group": "C1", "shells": [{"nucleus": "⁷³Ge", "count": 1, "role": "the defect's own and the one with the most spin in HSE06", "place_Å": "-1.07 -0.27 -1.59", "neighbours": "3 O at 1.84 to 1.86 Å", "spin_on_each_atom": {"HSE06": 0.485, "DD-PBE0": 0.475, "r²SCAN": 0.47, "PBEsol": 0.419}, "spin_in_its_sphere_in_HSE06": {"s": 0.293, "p": 0.141, "d": -0.001}, "isotropic_a_MHz": {"HSE06": -1054, "DD-PBE0": -1038, "r²SCAN": -1010, "PBEsol": -925}, "axial_b_MHz": {"HSE06": -15.7, "DD-PBE0": -15.3, "r²SCAN": -15.2, "PBEsol": -12.8}, "principal_values_in_HSE06_MHz": [-1085, -1039, -1038], "axis_of_b_in_HSE06": "0.89 0.31 0.34", "quadrupole_coupling_eQVzz/h_MHz": {"HSE06": 30.7, "DD-PBE0": 29.4, "r²SCAN": 30.8, "PBEsol": 23.1}, "η_in_HSE06": 0.5}, {"nucleus": "⁹³Nb", "count": 1, "role": "the defect's own", "place_Å": "1.07 0.27 1.59", "from_the_nearest_atom_with_the_most_spin_Å": 3.88, "neighbours": "7 O at 1.94 to 2.30 Å", "spin_on_each_atom": {"HSE06": 0.015, "DD-PBE0": 0.015, "r²SCAN": 0.018, "PBEsol": 0.021}, "spin_in_its_sphere_in_HSE06": {"d": 0.015}, "isotropic_a_MHz": {"HSE06": -8.79, "DD-PBE0": -8.73, "r²SCAN": -11.9, "PBEsol": -8.46}, "core's_part_of_a_in_HSE06_MHz": -0.88, "axial_b_MHz": {"HSE06": 1.81, "DD-PBE0": 1.94, "r²SCAN": 2.09, "PBEsol": 2.88}, "principal_values_in_HSE06_MHz": [-11.1, -10.1, -5.18], "axis_of_b_in_HSE06": "-0.17 0.98 -0.13", "quadrupole_coupling_eQVzz/h_MHz": {"HSE06": -75.5, "DD-PBE0": -75.2, "r²SCAN": -73.1, "PBEsol": -73.0}, "η_in_HSE06": 0.22}, {"nucleus": "¹⁷O", "count": 1, "place_Å": "-1.87 -1.67 -0.69", "from_the_nearest_atom_with_the_most_spin_Å": 1.84, "neighbours": "1 Ge at 1.84 Å and 2 Zr at 2.12 to 2.16 Å", "spin_on_each_atom": {"HSE06": 0.082, "DD-PBE0": 0.082, "r²SCAN": 0.08, "PBEsol": 0.08}, "spin_in_its_sphere_in_HSE06": {"s": 0.008, "p": 0.065}, "isotropic_a_MHz": {"HSE06": -67.5, "DD-PBE0": -66.5, "r²SCAN": -66.9, "PBEsol": -60.5}, "core's_part_of_a_in_HSE06_MHz": 10.1, "axial_b_MHz": {"HSE06": -13.4, "DD-PBE0": -13.4, "r²SCAN": -13.2, "PBEsol": -12.4}, "principal_values_in_HSE06_MHz": [-94.3, -54.4, -53.8], "axis_of_b_in_HSE06": "0.62 0.74 -0.26", "quadrupole_coupling_eQVzz/h_MHz": {"HSE06": -4.64, "DD-PBE0": -4.61, "r²SCAN": -4.48, "PBEsol": -4.42}, "η_in_HSE06": 0.38}, {"nucleus": "¹⁷O", "count": 1, "place_Å": "-2.51 0.86 -1.72", "from_the_nearest_atom_with_the_most_spin_Å": 1.84, "neighbours": "1 Ge at 1.84 Å and 2 Zr at 2.07 to 2.17 Å", "spin_on_each_atom": {"HSE06": 0.08, "DD-PBE0": 0.081, "r²SCAN": 0.079, "PBEsol": 0.081}, "spin_in_its_sphere_in_HSE06": {"s": 0.006, "p": 0.066}, "isotropic_a_MHz": {"HSE06": -52.2, "DD-PBE0": -51.2, "r²SCAN": -52.3, "PBEsol": -45.4}, "core's_part_of_a_in_HSE06_MHz": 10.6, "axial_b_MHz": {"HSE06": -13.7, "DD-PBE0": -13.8, "r²SCAN": -13.7, "PBEsol": -13.1}, "principal_values_in_HSE06_MHz": [-79.6, -38.6, -38.5], "axis_of_b_in_HSE06": "0.93 -0.23 0.30", "quadrupole_coupling_eQVzz/h_MHz": {"HSE06": -3.94, "DD-PBE0": -3.9, "r²SCAN": -3.76, "PBEsol": -3.66}, "η_in_HSE06": 0.36}, {"nucleus": "¹⁷O", "count": 1, "place_Å": "0.04 1.32 0.14", "from_the_nearest_atom_with_the_most_spin_Å": 2.6, "neighbours": "1 Nb at 2.07 Å and 2 Zr at 2.11 to 2.20 Å", "spin_on_each_atom": {"HSE06": 0.058, "DD-PBE0": 0.059, "r²SCAN": 0.059, "PBEsol": 0.06}, "spin_in_its_sphere_in_HSE06": {"s": 0.006, "p": 0.033}, "isotropic_a_MHz": {"HSE06": -49.9, "DD-PBE0": -48.7, "r²SCAN": -52.5, "PBEsol": -41.7}, "core's_part_of_a_in_HSE06_MHz": 4.86, "axial_b_MHz": {"HSE06": -6.77, "DD-PBE0": -6.85, "r²SCAN": -7.16, "PBEsol": -6.88}, "principal_values_in_HSE06_MHz": [-63.4, -43.2, -43.0], "axis_of_b_in_HSE06": "0.40 0.61 0.68", "quadrupole_coupling_eQVzz/h_MHz": {"HSE06": -1.5, "DD-PBE0": -1.45, "r²SCAN": -1.4, "PBEsol": -1.18}, "η_in_HSE06": 0.15}, {"nucleus": "¹⁷O", "count": 1, "place_Å": "0.89 -1.39 -2.47", "from_the_nearest_atom_with_the_most_spin_Å": 2.42, "neighbours": "3 Zr at 2.10 to 2.22 Å", "spin_on_each_atom": {"HSE06": 0.066, "DD-PBE0": 0.066, "r²SCAN": 0.065, "PBEsol": 0.066}, "spin_in_its_sphere_in_HSE06": {"s": 0.005, "p": 0.044}, "isotropic_a_MHz": {"HSE06": -39.7, "DD-PBE0": -38.4, "r²SCAN": -41.9, "PBEsol": -31.2}, "core's_part_of_a_in_HSE06_MHz": 6.89, "axial_b_MHz": {"HSE06": -8.97, "DD-PBE0": -8.99, "r²SCAN": -9.08, "PBEsol": -8.43}, "principal_values_in_HSE06_MHz": [-57.7, -30.8, -30.7], "axis_of_b_in_HSE06": "0.60 -0.55 -0.59", "quadrupole_coupling_eQVzz/h_MHz": {"HSE06": -0.89, "DD-PBE0": -0.93, "r²SCAN": -1.06, "PBEsol": -1.1}, "η_in_HSE06": 0.58}, {"nucleus": "¹⁷O", "count": 1, "place_Å": "0.44 1.45 -2.69", "from_the_nearest_atom_with_the_most_spin_Å": 2.54, "neighbours": "3 Zr at 2.09 to 2.17 Å", "spin_on_each_atom": {"HSE06": 0.046, "DD-PBE0": 0.046, "r²SCAN": 0.045, "PBEsol": 0.046}, "spin_in_its_sphere_in_HSE06": {"s": 0.004, "p": 0.026}, "isotropic_a_MHz": {"HSE06": -37.1, "DD-PBE0": -36.1, "r²SCAN": -38.3, "PBEsol": -30.2}, "core's_part_of_a_in_HSE06_MHz": 3.83, "axial_b_MHz": {"HSE06": -5.46, "DD-PBE0": -5.49, "r²SCAN": -5.56, "PBEsol": -5.22}, "principal_values_in_HSE06_MHz": [-48.0, -31.7, -31.6], "axis_of_b_in_HSE06": "0.52 0.69 -0.50", "quadrupole_coupling_eQVzz/h_MHz": {"HSE06": -1.17, "DD-PBE0": -1.2, "r²SCAN": -1.3, "PBEsol": -1.35}, "η_in_HSE06": 0.1}, {"nucleus": "⁹¹Zr", "count": 1, "place_Å": "-3.63 -2.81 -0.99", "from_the_nearest_atom_with_the_most_spin_Å": 3.65, "neighbours": "7 O at 2.05 to 2.28 Å", "spin_on_each_atom": {"HSE06": 0.011, "DD-PBE0": 0.012, "r²SCAN": 0.013, "PBEsol": 0.014}, "spin_in_its_sphere_in_HSE06": {"s": 0.002, "p": 0.001, "d": 0.009}, "isotropic_a_MHz": {"HSE06": -7.2, "DD-PBE0": -6.71, "r²SCAN": -6.03, "PBEsol": -6.03}, "axial_b_MHz": {"HSE06": -1.44, "DD-PBE0": -1.46, "r²SCAN": -1.4, "PBEsol": -1.57}, "principal_values_in_HSE06_MHz": [-10.1, -6.07, -5.45], "axis_of_b_in_HSE06": "0.84 0.50 0.22", "quadrupole_coupling_eQVzz/h_MHz": {"HSE06": -20.1, "DD-PBE0": -20.0, "r²SCAN": -19.9, "PBEsol": -19.5}, "η_in_HSE06": 0.82}], "agreement_between_methods": {"about": "Each is against HSE06. The overlap is 1 − Σ|s − s′|/Σ(|s| + |s′|) over all atoms, and is 1 where their spins are the same. The counts and the mean are over the shells above that have a principal value of 5 MHz or more in HSE06, and the mean is of the changes' sizes, in the principal value whose axis lies nearest to that of HSE06's largest. DD-PBE0 has nearly HSE06's share of exact exchange in this host, so their agreement is little test.", "DD-PBE0": {"overlap_of_the_atoms'_spins": 0.99, "shells_with_the_same_sign_of_a": "8 of 8", "same_strongest_shell": true, "mean_change_in_the_largest_principal_value_percent": 2}, "r²SCAN": {"overlap_of_the_atoms'_spins": 0.98, "shells_with_the_same_sign_of_a": "8 of 8", "same_strongest_shell": true, "mean_change_in_the_largest_principal_value_percent": 8}, "PBEsol": {"overlap_of_the_atoms'_spins": 0.93, "shells_with_the_same_sign_of_a": "8 of 8", "same_strongest_shell": true, "mean_change_in_the_largest_principal_value_percent": 12}}, "host_crystal": {"space_group": "P2_1/c", "primitive_cell_Å": ["5.1534 0.0000 -0.0098", "0.0000 5.2249 0.0000", "-0.8617 0.0000 5.2606"], "supercell_matrix": [[-1, -2, -1], [1, -2, 1], [-2, 1, 1]], "nearest_image_Å": 12.5}, "run_times": ["a rough start in PBEsol or PBEsol+U, an HSE06 relaxation, and the couplings in HSE06 and then in the three other methods, in VASP (144 atoms): 13,828 s on 16 vCPUs (AMD EPYC)."]}